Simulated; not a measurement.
{"formula": "CaFeN3", "space_group": "Cmcm", "property": "relaxed structure and formation energy", "method": {"name": "r²SCAN", "program": "dft", "known_error": "On magnetic metals in our tests, it missed measured formation enthalpies by 0.08 eV per atom and volumes by 2% on average. Its competing phases and elements may have used one too. Put on one zero, their energies agreed within 0.13 meV per atom in nine of ten, but about one magnetic run in fifty ended in another state."}, "notes": ["A learned potential took the relaxation's first steps, and DFT finished it. No distortion of lower symmetry was looked for, except any that an order of spins or orbitals brings, so the crystal may be unstable against one.", "The hull is built from a list of measured and predicted phases of these elements, in the same method. Most of those were relaxed by a learned potential and then loosely by DFT, which in a few left the potential's cell as it was.", "In our tests the cohesive energies of 22 transition metals missed by 0.4 eV per atom on average, and a compound carries its elements' errors in proportion.", "A label such as N1 counts that element's sites, in the structure's order.", "The formation energy is relative to fcc Ca, ferromagnetic bcc Fe and N₂ molecules.", "Our list of phases has no other structure of this formula, so none was compared.", "r²SCAN can give a metal moments that are too large, or that the real one lacks, and can choose the wrong order."], "caution": "Some of these results are doubtful; see the notes after them.", "values": {"formation_energy_eV_per_atom": -0.437, "energy_above_hull_meV_per_atom": 101, "cohesive_energy_eV_per_atom": 4.66, "band_gap_eV": 0.0, "states_at_fermi_level_per_eV_per_atom": 0.07, "unenhanced_sommerfeld_coefficient_mJ_per_K2_per_mol_of_atoms": 0.16, "density_g_per_cm3": 3.6, "volume_Å3_per_atom": 12.74, "magnetic_order": "antiferromagnetic", "kind_of_order_is_decided_in_this_method": true, "net_moment_μB_per_formula_unit": 0.0, "dimensions_of_bonding": 3, "is_polar": false, "nearest_neighbours_Å": {"N–N": 1.22, "Fe–N": 1.81, "Ca–N": 2.49}, "neighbours": {"Ca": "10 N (2 at 2.49, 4 at 2.74 and 4 at 3.10 Å) and 2 Fe at 3.10 Å [2 more N at 3.32 Å]", "Fe": "4 N (2 at 1.81 and 2 at 1.83 Å) [FeN₄ tetrahedron, angles 97 to 114°]", "N1": "2 Fe at 1.81 Å (180° apart) and 4 Ca at 2.74 Å", "N2": "1 N at 1.22 Å, 1 Fe at 1.83 Å (N–N–Fe 139°) and 3 Ca (1 at 2.49 and 2 at 3.10 Å)"}, "shortest_distances_of_other_pairs_Å": {"Fe–Fe": 3.62, "Ca–Ca": 3.78}, "lowest_mixture_of_other_formulas": [{"formula": "Ca3Fe3N5", "space_group": "P-1", "share_of_atoms": 0.733, "formation_energy_eV_per_atom": -0.728, "structure_is_from": "the Materials Project"}, {"formula": "N2", "space_group": "Pa-3", "share_of_atoms": 0.267, "formation_energy_eV_per_atom": -0.016, "structure_is_from": "the Materials Project"}], "energy_above_that_mixture_meV_per_atom": 101}, "structure": {"cell": {"a": 3.964, "b": 11.344, "c": 5.668}, "sites": [["Ca", "4c", 0, 0.3895, 0.25], ["Fe", "4c", 0, 0.0994, 0.25], ["N", "4a", 0, 0, 0], ["N", "8g", 0.1539, 0.7062, 0.25]], "relaxed_in": "r²SCAN", "before_relaxation": {"source": "a calculated one from the Alexandria database", "space_group": "Cmcm", "cell": {"a": 3.943, "b": 11.418, "c": 5.584}, "sites": [["Ca", "4c", 0, 0.3801, 0.25], ["Fe", "4c", 0, 0.0916, 0.25], ["N", "4a", 0, 0, 0], ["N", "8g", 0.157, 0.7006, 0.25]]}}, "notes_on_the_results": {"notes": ["The states at the Fermi level are averaged over about 0.1 eV. Its bands overlap so little that this average may be what gives it most of them, so they and the Sommerfeld coefficient are only rough.", "Through its 10 N, Ca shares edges with 10 Ca and 7 Fe, and corners with 4 Ca. Through its 4 N, Fe shares edges with 7 Ca, and corners with 2 Fe (Fe–N–Fe 180°).", "Any gap is under 0.05 eV, as the valence and conduction bands touch or nearly do. They are at most 0.01 eV apart.", "Its bands, in r²SCAN, touch or overlap only slightly, and that functional can close a real gap."]}, "run_times": {"relaxation_and_ground_state": ["The learned potential PET-OMat, first guess at the structure, which DFT may not use (10 atoms): 8 s on 4 vCPUs (AMD EPYC).", "r²SCAN single point, 15 runs (10 atoms): from 9 s (270 k-points, light settings) to 26 s (240 k-points, spin-polarised, light settings) on 4 vCPUs (AMD EPYC), summing to 4.4 min.", "r²SCAN single point, 18 runs (spin-polarised): from 8 s (20 atoms, 120 k-points, light settings) to 21 s (20 atoms, 192 k-points, light settings) on 16 vCPUs (AMD EPYC), summing to 4.3 min.", "r²SCAN relaxation, 6 runs (spin-polarised): from 18 s (10 atoms, 320 k-points, 8 steps) to 47 s (20 atoms, 160 k-points, 11 steps) on 16 vCPUs (AMD EPYC), summing to 2.8 min.", "r²SCAN single point with band energies, 3 runs (10 atoms, 648 k-points, spin-polarised): from 22 s (bands at 11 k-points) to 66 s (bands at 934 k-points) on 16 vCPUs (AMD EPYC), summing to 1.9 min.", "Together these used 2.7 vCPU-hours."]}}